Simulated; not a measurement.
{"layers_of": "H", "formula": "H", "series": "Only the coverage changes.", "face": "Ti₅Si₃(0001)", "about": "Part of a network of reactions for the thermal atomic layer deposition of Ti5Si3 on itself. The slab was cut from the crystal at rev-vdW-DF2's lattice (a = 7.444, c = 5.105 Å), and is 7.7 Å thick, with its lowest 53% of atoms held and Si and Ti outermost. In rev-vdW-DF2 it had the lowest surface energy of 13 endings of 3 low-index faces that aren't polar, each in its smallest cell, at chemical potentials midway between those of the film's equilibria with its two neighbouring solids. It's a magnet in rev-vdW-DF2, with up to 0.3 μB on an atom, and the learned potentials that proposed its structures take no spin. In rev-vdW-DF2's tests of this slab with Cl, CO and an adatom, a finer k-mesh than the energies' moved an energy of adsorption by up to 0.005 eV (0.2%), and more held layers by 0.08 eV (3.8%), where the percentages are of those energies' mean size. The moments lie in the slab's held underside, and the calculated crystal has none. They vary by a few μB a cell with the method and the k-mesh, at little cost in energy. r²SCAN+rVV10 would make the clean slab a stronger magnet, and 10 meV an atom lower than without spin, but that state isn't used.", "method": "Plane-wave PAW DFT in our DFT code. rev-vdW-DF2 made the structures and vibrations, from starts that learned potentials proposed, and r²SCAN+rVV10, optB88-vdW and RPBE are single points on those structures. optB88-vdW is close kin to rev-vdW-DF2, so their agreement shows little. RPBE has no dispersion, so it binds large fragments too weakly, to the slab and to each other. A star marks what is adsorbed. Energies are electronic, with no zero-point energy unless they say so. PET-MAD ran with D3 dispersion. The slab is Ti54Si36, with its lowest 48 atoms held, in a cell of 1.44 nm² by 22.5 Å, with a dipole correction. Its k-mesh is 2×2 shifted for structures and 3×3 shifted for energies, which are extrapolated from a Gaussian smearing of 0.2 eV. Each energy had a search for lower electronic states. rev-vdW-DF2's also tested for a magnet, and the other methods have spin only where it found one. Each layer is the lowest that was found with every copy whole and touching the slab, and with no atom of the slab over about 1.8 Å from its site. It has to repeat with the cell, so an order that doesn't fit is missed. Copies may not come within bonding distance, of about 1.25 single bonds, except by metal, Si or B atoms, or as bare P. Nothing here tests a layer against breaking up, or against a compound of the film.", "known_errors": ["Against 9 binding energies of H, O and small molecules on Ru, Rh and Ir, derived from measurements, the mean absolute error was 0.33 eV (29% of the mean size) in rev-vdW-DF2, 0.49 (43%) in r²SCAN+rVV10, 0.33 (29%) in optB88-vdW and 0.29 (25%) in RPBE. In rev-vdW-DF2, all of them were too strong. RPBE's error is mostly that of NH₃ and two alkanes, which it binds too weakly or not at all. In rev-vdW-DF2, 7 differences between them of over 0.2 eV (0.61 on average) were 25% off, and 100% had the right sign. So rev-vdW-DF2 missed our pass mark (0.2 eV and 25%, with differences under 50% off and 85% right in sign). Trends between faces are barely tested. No measured case had a halogen, a precursor or a large ligand, or was on Mo or a compound.", "Against the 7 densest layers seen in vacuum on Ru and Rh, the mean absolute error was 0.10 of a layer (17% of the mean size) in rev-vdW-DF2, 0.14 (23%) in r²SCAN+rVV10, 0.10 (17%) in optB88-vdW and 0.08 (14%) in RPBE. Ours end where one more molecule binds by under 30 kT, partly at assumed temperatures, and Cl's and Br's were 56% and 31% too dense in rev-vdW-DF2, though slow sticking may limit the measured ones. Against 2 measured falls of binding with coverage on Ru, the mean absolute error was 0.18 eV (41% of the mean size) in rev-vdW-DF2, 0.15 (34%) in r²SCAN+rVV10, 0.18 (40%) in optB88-vdW and 0.07 (16%) in RPBE. So rev-vdW-DF2 met our pass mark (20% in the layers, and 0.2 eV and 50% in the falls). No measured case was of a large ligand, or on Mo or a compound.", "For 42 random fragments and faces, a search twice as long from another seed differed by 0.010 eV a copy on average over 216 counts (4% of their mean change with coverage), and 0.24 at worst, where no atom of the slab had moved by over 0.8 Å. Where one had, it was 0.037 eV a copy on average over 69 counts (11% of their mean change with coverage), and 0.23 at worst.", "In 54 random cases with no spin in the narrower cells, VASP's r²SCAN+rVV10 gave the changes in a copy's mean energy with coverage within 0.011 eV of this program's on average (2.4% of their mean size), and 0.05 eV at worst."], "search": "At each count the learned potential PET-MAD began 64 to 80 relaxations, of ordered and random arrangements and of changes to the lowest. Another learned potential also ranked the lowest, with short anneals. DFT relaxed up to 4 of each count, and a lower one may exist.", "reaction": "½ H2(g) → H*", "how_to_read": "A further copy's energy is the mean for those added since the row before. Structures have z from the clean slab's highest atom. Only the last listed copy vibrates, with everything else still, and it needn't be a typical one.", "clean_face_in_rev-vdW-DF2": {"sides_Å": [[12.89, 0.0], [-6.45, 11.17]], "repeats_of_its_smallest_cell": 3, "work_function_eV": 4.54, "highest_atoms_Å": "Ti 4.30 7.44 -1.13; Ti 4.30 0.00 -1.13; Ti -2.15 3.72 -1.13; Ti 2.15 3.72 -1.13; Ti -4.30 7.44 -1.14; Ti 8.60 0.00 -1.13; Ti 0.00 5.57 -0.20; Ti 6.45 9.29 -0.20; Ti 6.45 1.84 -0.20; Ti 4.82 4.66 -0.20; Ti -1.62 8.38 -0.20; Ti 11.27 0.94 -0.21; Ti 1.63 8.38 -0.20; Ti 1.63 0.94 -0.20; Ti 8.08 4.66 -0.20; Si 0.00 2.87 0.00; Si 6.45 6.60 0.00; Si 0.00 10.32 0.00; Si 2.49 6.01 0.00; Si -3.96 9.73 0.00; Si 8.94 2.28 0.00; Si 3.96 9.73 0.00; Si 3.96 2.28 0.00; Si -2.49 6.01 0.00"}, "layers": [{"copies": 1, "per_nm²": 0.7, "each_further_copy_eV": {"rev-vdW-DF2": -1.35, "r²SCAN+rVV10": -1.46, "optB88-vdW": -1.32, "RPBE": -1.17, "range": "0.29 eV, 22% of their mean size (0.14 eV without RPBE)", "signs": "agree"}, "in_rev-vdW-DF2": {"copies_by_their_bonds": {"H to 3 Ti": 1}, "bonds_to_the_slab_Å": {"H–Ti": "1.95"}, "work_function_eV": 4.52, "moment_of_the_cell_μB": {"clean": 2.07, "with_it": 3.96}, "largest_move_of_a_slab_atom_Å": 0.09, "the_last_copy's_wavenumbers_cm-1": "791 1122 1124", "structure_Å": "H -6.45 11.17 0.58"}}, {"copies": 3, "per_nm²": 2.1, "each_further_copy_eV": {"rev-vdW-DF2": -1.37, "r²SCAN+rVV10": -1.49, "optB88-vdW": -1.34, "RPBE": -1.17, "range": "0.32 eV, 24% of their mean size (0.15 eV without RPBE)", "signs": "agree"}, "mean_of_all_copies_eV": {"rev-vdW-DF2": -1.36, "r²SCAN+rVV10": -1.48, "optB88-vdW": -1.33, "RPBE": -1.17}, "in_rev-vdW-DF2": {"copies_by_their_bonds": {"H to 3 Ti": 3}, "bonds_to_the_slab_Å": {"H–Ti": "1.95"}, "to_the_nearest_other_copy_Å": "7.44", "work_function_eV": 4.51, "moment_of_the_cell_μB": {"clean": 2.07, "with_it": 1.57}, "largest_move_of_a_slab_atom_Å": 0.1, "the_last_copy's_wavenumbers_cm-1": "809 1128 1130", "structure_Å": "H 0.00 7.44 0.60; H 6.45 11.17 0.60; H 6.45 3.72 0.60"}}, {"copies": 6, "per_nm²": 4.2, "each_further_copy_eV": {"rev-vdW-DF2": -0.57, "r²SCAN+rVV10": -0.6, "optB88-vdW": -0.55, "RPBE": -0.33, "range": "0.27 eV, 53% of their mean size (0.05 eV without RPBE)", "signs": "agree"}, "mean_of_all_copies_eV": {"rev-vdW-DF2": -0.97, "r²SCAN+rVV10": -1.04, "optB88-vdW": -0.94, "RPBE": -0.75}, "in_rev-vdW-DF2": {"copies_by_their_bonds": {"H to 3 Ti": 6}, "bonds_to_the_slab_Å": {"H–Ti": "1.96 to 2.13"}, "to_the_nearest_other_copy_Å": "2.19", "copies_under_a_slab_atom": 3, "mean_bader_charge_e": -0.64, "work_function_eV": 4.53, "moment_of_the_cell_μB": {"clean": 2.07, "with_it": 1.42}, "largest_move_of_a_slab_atom_Å": 0.11, "the_last_copy's_wavenumbers_cm-1": "723 724 828", "structure_Å": "H 0.00 0.00 0.66; H 0.00 7.44 0.66; H 6.45 3.72 0.66; H 0.00 0.00 -1.53; H 0.00 7.44 -1.53; H 6.45 3.72 -1.53"}}, {"copies": 12, "per_nm²": 8.3, "each_further_copy_eV": {"rev-vdW-DF2": -0.19, "r²SCAN+rVV10": -0.23, "optB88-vdW": -0.14, "RPBE": -0.01, "range": "0.22 eV, 154% of their mean size (0.09 eV without RPBE)", "signs": "too near zero to tell"}, "mean_of_all_copies_eV": {"rev-vdW-DF2": -0.58, "r²SCAN+rVV10": -0.63, "optB88-vdW": -0.54, "RPBE": -0.38}, "in_rev-vdW-DF2": {"copies_by_their_bonds": {"H to 1 Si and 2 Ti": 6, "H to 3 Ti": 4, "H to 4 Ti": 2}, "bonds_to_the_slab_Å": {"H–Si": "1.66", "H–Ti": "1.85 to 2.15"}, "to_the_nearest_other_copy_Å": "1.86 to 2.09", "copies_under_a_slab_atom": 3, "mean_bader_charge_e": -0.62, "work_function_eV": 4.3, "moment_of_the_cell_μB": {"clean": 2.07, "with_it": 1.16}, "largest_move_of_a_slab_atom_Å": 0.24, "the_last_copy_is_bonded": "H to 1 Si and 2 Ti", "the_last_copy's_wavenumbers_cm-1": "741 810 1332", "structure_Å": "H -0.12 7.35 0.53; H 0.02 7.48 -1.55; H 1.52 6.55 0.92; H 7.98 2.86 0.92; H -4.92 10.28 0.92; H 6.47 3.88 0.53; H 0.00 0.11 0.54; H 12.89 -0.04 -1.55; H 4.92 10.29 0.92; H 4.93 2.87 0.92; H 6.43 3.70 -1.55; H 6.43 -1.98 0.92"}}], "denser_layers": "With 15 in the cell, a copy sank to the depth of the slab's held atoms. So the slab is too thin for that and denser layers, and none is listed.", "whether_the_methods_agree_on_further_copies": {"margin_eV": 0.05, "on_each_member's_sign": {"agree": 3, "disagree": 0, "too_close_to_tell": 1}, "on_each_pair's_order": {"agree": 5, "disagree": 0, "too_close_to_tell": 1}}, "doubts": ["Some of these results are doubtful; see the notes after them."], "notes_on_the_results": {"doubts": ["The layer of 1 has no spin in r²SCAN+rVV10, which would make the slab a stronger magnet. Its energy includes rev-vdW-DF2's change with spin less the clean slab's, of -0.04 eV.", "The layer of 1 had the program's warning on its electronic state: unconfirmed state.", "The layer of 3 has no spin in r²SCAN+rVV10, which would make the slab a stronger magnet. Its energy includes rev-vdW-DF2's change with spin less the clean slab's, of 0.00 eV.", "The layer of 6 has no spin in r²SCAN+rVV10, which would make the slab a stronger magnet. Its energy includes rev-vdW-DF2's change with spin less the clean slab's, of 0.00 eV.", "The layer of 12 has no spin in r²SCAN+rVV10, which would make the slab a stronger magnet. Its energy includes rev-vdW-DF2's change with spin less the clean slab's, of -0.01 eV."]}, "run_times": ["a search for a fragment's layers with the learned potential PET-MAD (124 atoms): 3,358 s on 16 vCPUs (Intel Xeon).", "anneals by molecular dynamics, and relaxations with a learned potential, and not DFT, 10 runs (91 to 124 atoms): 82 to 114 s each on one shared H100.", "relaxations with a learned potential, and not DFT, 10 runs (91 to 124 atoms): 1 to 2 s each on one shared H100.", "rev-vdW-DF2 relaxation of a slab in our DFT code, 37 runs (90 to 124 atoms): 253 to 1,179 s each on 16 vCPUs (AMD EPYC, Intel Xeon).", "rev-vdW-DF2 single point on a slab in our DFT code, with a search for lower electronic states, 16 runs (90 to 124 atoms): 58 to 3,290 s each on 16 vCPUs (AMD EPYC, Intel Xeon).", "r²SCAN+rVV10 single point on a slab in our DFT code, with a search for lower electronic states, 11 runs (90 to 124 atoms): 160 to 714 s each on 16 vCPUs (AMD EPYC, Intel Xeon).", "optB88-vdW single point on a slab in our DFT code, with a search for lower electronic states, 4 runs (90 to 96 atoms): 1,204 to 2,017 s each on 16 vCPUs (AMD EPYC, Intel Xeon).", "RPBE single point on a slab in our DFT code, with a search for lower electronic states, 4 runs (90 to 96 atoms): 789 to 1,795 s each on 16 vCPUs (AMD EPYC, Intel Xeon).", "rev-vdW-DF2 force constants of an adsorbate by finite differences in our DFT code, 10 runs (91 to 124 atoms): 263 to 678 s each on 16 vCPUs (AMD EPYC, Intel Xeon).", "rev-vdW-DF2 single point on a slab in our DFT code, with a search for lower electronic states, 7 runs (102 to 124 atoms): 349 to 1,485 s each on 32 vCPUs (AMD EPYC, Intel Xeon).", "optB88-vdW single point on a slab in our DFT code, with a search for lower electronic states, 7 runs (102 to 124 atoms): 323 to 783 s each on 32 vCPUs (AMD EPYC, Intel Xeon).", "RPBE single point on a slab in our DFT code, with a search for lower electronic states, 7 runs (102 to 124 atoms): 274 to 1,401 s each on 32 vCPUs (AMD EPYC, Intel Xeon)."]}